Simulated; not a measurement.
{"formula": "C11H12ClFN2O2", "space_group": "P-1", "property": "electric field gradients and quadrupole couplings", "method": {"name": "r²SCAN+rVV10", "program": "dft", "known_error": "In our tests on 74 crystals, 83 quadrupole couplings of various elements lay typically 10% from the measured ones, and within 25% four times in five, though small ones can be far off."}, "notes": ["The gradients are for atoms at rest. Vzz is the tensor's principal value of largest size. A coupling is the size of eQVzz/h, for the isotope's tabulated quadrupole moment Q (Stone, IAEA, INDC(NDS)-0833, 2021). A site's number counts its element's sites in the structure's order.", "Our tests had no ²H, and no ¹⁴N in a molecule. Where water or a CH₃, NH₃ or NH₄ group turns, a measured coupling is an average, and can be far smaller.", "The remaining notes are on the crystal's structure and ground state.", "In a crystal of molecules, the gap in r²SCAN+rVV10 was typically 35 to 45% narrower than by G₀W₀ in our tests."], "caution": "Some of these results are doubtful; see the notes after them.", "values": {"sites": {"C1": {"Vzz_1e21_V_per_m2": 0.93, "asymmetry": 0.32}, "C2": {"Vzz_1e21_V_per_m2": -2.47, "asymmetry": 1.0}, "C3": {"Vzz_1e21_V_per_m2": 0.98, "asymmetry": 0.37}, "C4": {"Vzz_1e21_V_per_m2": 1.32, "asymmetry": 0.35}, "C5": {"Vzz_1e21_V_per_m2": 4.28, "asymmetry": 0.84}, "C6": {"Vzz_1e21_V_per_m2": 2.64, "asymmetry": 0.33}, "C7": {"Vzz_1e21_V_per_m2": 3.63, "asymmetry": 0.32}, "C8": {"Vzz_1e21_V_per_m2": 0.98, "asymmetry": 0.78}, "C9": {"Vzz_1e21_V_per_m2": 4.12, "asymmetry": 0.61}, "C10": {"Vzz_1e21_V_per_m2": 4.0, "asymmetry": 0.69}, "C11": {"Vzz_1e21_V_per_m2": 1.0, "asymmetry": 0.74}, "H1": {"Vzz_1e21_V_per_m2": 2.91, "asymmetry": 0.1, "isotope": "2H", "quadrupole_coupling_size_MHz": 0.201, "highest_NQR_line_MHz": 0.156}, "H2": {"Vzz_1e21_V_per_m2": 2.84, "asymmetry": 0.04, "isotope": "2H", "quadrupole_coupling_size_MHz": 0.196, "highest_NQR_line_MHz": 0.149}, "H3": {"Vzz_1e21_V_per_m2": 2.71, "asymmetry": 0.02, "isotope": "2H", "quadrupole_coupling_size_MHz": 0.187, "highest_NQR_line_MHz": 0.142}, "H4": {"Vzz_1e21_V_per_m2": 2.73, "asymmetry": 0.04, "isotope": "2H", "quadrupole_coupling_size_MHz": 0.189, "highest_NQR_line_MHz": 0.143}, "H5": {"Vzz_1e21_V_per_m2": 3.56, "asymmetry": 0.19, "isotope": "2H", "quadrupole_coupling_size_MHz": 0.246, "highest_NQR_line_MHz": 0.196}, "H6": {"Vzz_1e21_V_per_m2": 3.34, "asymmetry": 0.22, "isotope": "2H", "quadrupole_coupling_size_MHz": 0.231, "highest_NQR_line_MHz": 0.186}, "H7": {"Vzz_1e21_V_per_m2": 2.79, "asymmetry": 0.06, "isotope": "2H", "quadrupole_coupling_size_MHz": 0.193, "highest_NQR_line_MHz": 0.148}, "H8": {"Vzz_1e21_V_per_m2": 2.74, "asymmetry": 0.03, "isotope": "2H", "quadrupole_coupling_size_MHz": 0.189, "highest_NQR_line_MHz": 0.143}, "H9": {"Vzz_1e21_V_per_m2": 2.81, "asymmetry": 0.02, "isotope": "2H", "quadrupole_coupling_size_MHz": 0.194, "highest_NQR_line_MHz": 0.147}, "H10": {"Vzz_1e21_V_per_m2": 2.74, "asymmetry": 0.02, "isotope": "2H", "quadrupole_coupling_size_MHz": 0.189, "highest_NQR_line_MHz": 0.143}, "H11": {"Vzz_1e21_V_per_m2": 2.79, "asymmetry": 0.02, "isotope": "2H", "quadrupole_coupling_size_MHz": 0.193, "highest_NQR_line_MHz": 0.146}, "H12": {"Vzz_1e21_V_per_m2": 2.93, "asymmetry": 0.16, "isotope": "2H", "quadrupole_coupling_size_MHz": 0.203, "highest_NQR_line_MHz": 0.16}, "O1": {"Vzz_1e21_V_per_m2": -15.0, "asymmetry": 0.09, "isotope": "17O", "quadrupole_coupling_size_MHz": 9.27, "highest_NQR_line_MHz": 2.78}, "O2": {"Vzz_1e21_V_per_m2": -14.3, "asymmetry": 0.23, "isotope": "17O", "quadrupole_coupling_size_MHz": 8.82, "highest_NQR_line_MHz": 2.62}, "N1": {"Vzz_1e21_V_per_m2": -8.3, "asymmetry": 0.28, "isotope": "14N", "quadrupole_coupling_size_MHz": 4.1, "highest_NQR_line_MHz": 3.37}, "N2": {"Vzz_1e21_V_per_m2": -4.83, "asymmetry": 0.14, "isotope": "14N", "quadrupole_coupling_size_MHz": 2.39, "highest_NQR_line_MHz": 1.88}, "Cl": {"Vzz_1e21_V_per_m2": 36.1, "asymmetry": 0.1, "Vzz_axis": "towards a neighbouring C", "isotope": "35Cl", "quadrupole_coupling_size_MHz": 71.3, "highest_NQR_line_MHz": 35.7}, "F": {"Vzz_1e21_V_per_m2": 27.2, "asymmetry": 0.19}}}, "structure": {"cell": {"a": 7.153, "b": 7.394, "c": 11.336, "alpha": 72.03, "beta": 84.59, "gamma": 71.76}, "sites": [["C", "2i", 0.0116, 0.1155, 0.1424], ["C", "2i", 0.0201, 0.2396, 0.3254], ["C", "2i", 0.0422, 0.7215, 0.7973], ["C", "2i", 0.0408, 0.6077, 0.617], ["C", "2i", 0.1557, 0.5299, 0.8563], ["C", "2i", 0.1557, 0.4182, 0.6794], ["C", "2i", 0.2129, 0.3769, 0.8011], ["C", "2i", 0.3557, 0.5075, 0.206], ["C", "2i", 0.3978, 0.5203, 0.3304], ["C", "2i", 0.4438, 0.8062, 0.6633], ["C", "2i", 0.4609, 0.2912, 0.2099], ["H", "2i", -0.0013, 0.642, 0.5214], ["H", "2i", 0.044, 0.8314, 0.9522], ["H", "2i", 0.0487, 1.005, 0.8045], ["H", "2i", 0.1715, 0.0503, 0.1389], ["H", "2i", 0.1829, 0.9447, 0.3471], ["H", "2i", 0.189, 0.0314, 0.4717], ["H", "2i", 0.2046, 0.3001, 0.6357], ["H", "2i", 0.1965, 0.5496, 0.1942], ["H", "2i", 0.3616, 0.2111, 0.2], ["H", "2i", 0.409, 0.6162, 0.1335], ["H", "2i", 0.4257, 0.7248, 0.8607], ["H", "2i", 0.4412, 0.6866, 0.5141], ["O", "2i", 0.3408, 0.9768, 0.6209], ["O", "2i", 0.3466, 0.6675, 0.3671], ["N", "2i", 0.1378, 0.0569, 0.3859], ["N", "2i", 0.4932, 0.6645, 0.6004], ["Cl", "2i", 0.3588, 0.1436, 0.883], ["F", "2i", 0.2177, 0.4891, 0.9732]], "relaxed_in": "r²SCAN+rVV10", "starting_structure": "a measured one from the Crystallography Open Database"}, "ground_state": {"method": "r²SCAN+rVV10", "program": "dft", "energy_above_hull_meV_per_atom": 235, "magnetic_order": "none"}, "notes_on_the_results": {"notes": ["By Löwdin's projections, Cl's p orbital along the axis of Vzz holds 1.27 electrons, and the two across it 1.94 each on average. These counts move charge from anions to cations, so they compare only between sites with like neighbours, and to about 0.03 electron. In our tests such counts followed large changes of a gradient, but not always those of about 10%.", "Where the asymmetry is near 1, Vzz's sign and axis say little.", "The remaining notes are on the crystal's structure and ground state.", "Its volume ends 6% smaller than in the measured structure from which it began. The calculation leaves out thermal and zero-point expansion."]}, "run_times": {"this_property": ["r²SCAN+rVV10 single point with electric field gradients (58 atoms, 90 k-points): 26 s on 16 vCPUs (AMD EPYC).", "r²SCAN+rVV10 single point (58 atoms, 90 k-points): 50 s on 16 vCPUs (AMD EPYC).", "Together these used 20 vCPU-minutes."]}}